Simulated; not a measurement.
{"formula": "CaPdAg2", "space_group": "Cmcm", "property": "electric field gradients and quadrupole couplings", "method": {"name": "r²SCAN", "program": "our DFT code", "known_error": "In our tests on 74 crystals, 83 quadrupole couplings of various elements lay typically 10% from the measured ones, and within 25% four times in five, though small ones can be far off."}, "notes": ["The gradients are for atoms at rest. Vzz is the tensor's principal value of largest size. A coupling is the size of eQVzz/h, for the isotope's tabulated quadrupole moment Q (Stone, IAEA, INDC(NDS)-0833, 2021).", "The gradient at Pd is what is left of large parts that cancel. In our repeats of gradients over 0.3 × 10²¹ V/m² that passed our other checks, our DFT code's and VASP's sizes differed by over a quarter at 3 of 36 sites of Pd and 12 of 55 of Pt."], "caution": "Some of these results are doubtful; see the notes after them.", "structure": {"cell": {"a": 4.41, "b": 9.87, "c": 7.521}, "sites": [["Ca", "4c", 0, 0.0731, 0.25], ["Pd", "4c", 0, 0.7821, 0.25], ["Ag", "8f", 0, 0.3635, 0.0576]], "relaxed_in": "r²SCAN", "starting_structure": "a calculated one from the Alexandria database"}, "values": {"sites": {"Ca": {"Vzz_1e21_V_per_m2": 1.99, "asymmetry": 0.58, "Vzz_axis": "along c", "isotope": "43Ca", "quadrupole_coupling_size_MHz": 1.96, "highest_NQR_line_MHz": 0.405}, "Pd": {"Vzz_1e21_V_per_m2": 7.38, "asymmetry": 0.27, "isotope": "105Pd", "quadrupole_coupling_size_MHz": 118, "highest_NQR_line_MHz": 34.9}, "Ag": {"Vzz_1e21_V_per_m2": 1.88, "asymmetry": 0.95}}}, "ground_state": {"method": "r²SCAN", "program": "our DFT code", "energy_above_hull_meV_per_atom": 41, "magnetic_order": "none"}, "notes_on_the_results": {"notes": ["At Pd and Ag, a coarser mesh of k-points may change the gradient by up to a quarter, or by 0.04 × 10²¹ V/m² where it is small.", "Where the asymmetry is near 1, Vzz's sign and axis say little."]}, "run_times": {"this_property": ["Our DFT code, r²SCAN single point with electric field gradients, 2 runs (8 atoms): 14 s (1,344 k-points) and 20 s (2,700 k-points) on 16 vCPUs (AMD EPYC)."]}}